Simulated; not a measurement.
{"material": "C2/m TaAs₂(10-1) on Cmcm Zr₃AlN(010)", "family": "joints between two conductors", "design": {"substrate": "Zr3AlN", "film": "TaAs2", "fit": 1}, "method": "One abrupt interface between two stoichiometric slabs in vacuum, at 0 K, with the film strained to the substrate. Indices are on the axes of each space group's standard setting. Each crystal was relaxed beforehand in r²SCAN+rVV10 in VASP. The learned potential PET-MAD ranked its faces and endings, and with D3 chose the arrangement, and but for magnetic metals and some other magnets set the film's thinning and inner displacements and each slab's far face, which DFT holds as they are. r²SCAN+rVV10 in our DFT code (PAW, 480 eV, dipole correction) relaxed up to 6 Å on each side of the interface, and the same atoms of each slab alone, for up to three pairs of endings. The values are those of the pair with the highest work of separation less the cost of its two cuts, which is the potential's less what the bare slabs gain in DFT.", "check_against_measurements": {"summary": "The works were compared with published values for 30 pairs. The 6 pairs of solid elements, whose values rest on estimated surface energies, were 0.27 J/m² off (root mean square), but the 24 of a metal on a carbide, nitride or boride, mostly measured as liquid drops and then raised by 28% (the median by which the solid metals' calculated surface energies exceed their liquids' measured surface tensions), were 1.3 J/m² too high on average, and their differences hardly beat predicting none (1.15 against 1.26 J/m²). The work functions of 41 faces, nearly all of elements, were 0.31 eV off, and 0.11 eV too low on average. Works between other compounds, and the distance, are unchecked. About a fifth of the library was added after this comparison: most of its magnets, ordered alloys and semimetals, every crystal of over 24 atoms, and those with Pr, Nd or a noble gas.", "properties": {"work of separation": {"bar": "missed, with an error in a change of 1.18 J/m², against a bar of 0.45 and 1.44 for predicting no change", "least_change_taken_as_resolved": "1.45 J/m²"}, "contact potential": {"bar": "missed, with an error in a change of 0.41 eV, against a bar of 0.30 and 0.82 for predicting no change", "least_change_taken_as_resolved": "0.45 eV"}}}, "warnings": ["Nothing tests how far the two crystals would react in time, or whether this interface could be grown. Other faces, endings or oxygen contents can give very different values."], "caution": "Some of these results are doubtful; see the notes after them.", "substrate": {"formula": "Zr3AlN", "space_group": "Cmcm", "lattice_lengths_A": [3.361, 11.527, 8.983], "face": "(010)", "cells_in_the_ending": 1, "outer_planes_before_relaxing": "Zr₂, Zr at 0.9 Å, N₂ at 1.5 Å, Zr at 2.0 Å", "on_the_relaxed_bare_face": "each element's outermost atom lies at a depth of 0.0 Å for Zr, 1.3 Å for N and 4.2 Å for Al", "bare_work_function_eV": 4.0}, "film": {"formula": "TaAs2", "space_group": "C2/m", "lattice_lengths_A": [9.348, 3.406, 7.78], "face": "(10-1)", "cells_in_the_ending": 1, "outer_planes_before_relaxing": "As, As at 0.6 Å, Ta at 1.2 Å, Ta at 1.7 Å", "on_the_relaxed_bare_face": "each element's outermost atom lies at a depth of 0.0 Å for As and 1.2 Å for Ta", "note": "The lattice lengths are the unstrained crystal's, and the bare levels the strained film's.", "bare_work_function_eV": 4.97}, "fit": "1 cell of TaAs₂(10-1) on 1 of Zr₃AlN(010), with [010] along [100], in 30.2 Å² and 44 atoms; the film is strained by +3.3% and −1.3% in the plane and −0.4% along its normal", "values": {"work_of_separation_J_per_m2": 3.64, "shortest_distance_across_A": 2.55, "contact_potential_eV": 0.97}, "standard_errors": {}, "definitions": {"work_of_separation_J_per_m2": "The energy to part the interface into two relaxed slabs, with the film still strained.", "shortest_distance_across_A": "The shortest distance between an atom of the substrate and one of the film.", "contact_potential_eV": "The film's work function less the substrate's, on the bare faces that join."}, "search": ["the learned potential PET-MAD, with D3's dispersion, relaxed 30 placings of 3 pairs of endings, and has a work of separation of 3.94 J/m² for this one", "Zr₃AlN ends, before relaxing and in one cell of its face, in Zr₂, Zr at 0.9 Å, N₂ at 1.5 Å, Zr at 2.0 Å", "TaAs₂ ends, before relaxing and in one cell of its face, in As, As at 0.6 Å, Ta at 1.2 Å, Ta at 1.7 Å"], "other_endings": ["in the same DFT with Zr₃AlN ending in Al, Zr₂ at 1.5 Å, Zr at 2.4 Å, N₂ at 2.9 Å (the cut goes through a plane of Al₂, and leaves it partly filled, with Al), which ranks 0.27 J/m² behind: contact potential +0.19 eV and work of separation 3.34 J/m², with a bare work function of 4.78 eV for Zr₃AlN and As–Al nearest across (its joined cell's furthest atom, of As, moved 0.67 Å)", "in the same DFT with Zr₃AlN ending in Al₂, Zr₂ at 1.5 Å, Zr at 2.4 Å, N₂ at 2.9 Å, which ranks 0.88 J/m² behind: contact potential +0.87 eV and work of separation 2.78 J/m², with a bare work function of 4.10 eV for Zr₃AlN and As–Al nearest across (its joined cell's furthest atom, of As, moved 1.29 Å; less sure, for a rearranged joined cell)"], "bonding": "shortest distance across 2.55 Å (As–Zr, the film's atom first); contacts within 1.17 times their covalent radii and 0.7 Å of both atoms' shortest: As–Zr 23.2 per nm² at 2.55–3.24 Å, Ta–Zr 6.6 per nm² at 3.69 Å", "structure": {"cell_A": [[3.361, 0.0, 0.0], [0.0, 8.983, 0.0], [0.0, 0.0, 38.4]], "symbols": "Al Al Zr Zr Zr N N Zr Zr Zr Al Al Zr Zr Zr N N Zr Zr Zr As As Ta Ta As As As As Ta Ta As As As As Ta Ta As As As As Ta Ta As As", "substrate_atoms": 20, "positions_from_the_learned_potential_A": [[1.68, 6.73, 6.75], [3.36, 2.25, 6.92], [3.36, 8.58, 8.2], [3.36, 4.89, 8.2], [1.68, 2.24, 9.19], [1.68, 8.97, 9.65], [1.68, 4.5, 9.66], [1.68, 6.74, 10.19], [0.0, 0.37, 11.12], [3.36, 4.12, 11.12], [0.0, 6.66, 12.52], [1.68, 2.25, 12.51], [1.68, 8.56, 13.85], [1.68, 4.88, 14.06], [3.36, 2.3, 14.78], [3.36, 0.0, 15.28], [3.36, 4.45, 15.6], [0.0, 6.75, 15.94], [1.68, 0.5, 16.65], [1.67, 4.04, 17.1], [0.0, 7.74, 31.65], [0.0, 4.04, 31.16], [1.68, 5.95, 30.48], [1.68, 8.95, 29.95], [3.36, 2.07, 29.65], [0.0, 7.23, 28.77], [1.68, 4.67, 28.15], [1.68, 0.86, 27.48], [0.0, 2.88, 27.01], [0.0, 5.94, 26.41], [1.68, 7.96, 25.89], [1.68, 4.14, 25.25], [0.0, 1.64, 24.54], [0.0, 6.79, 23.88], [1.68, 8.83, 23.36], [1.68, 2.9, 22.8], [0.0, 4.94, 22.29], [0.0, 1.12, 21.66], [1.68, 7.53, 20.98], [1.68, 3.81, 20.22], [0.0, 5.77, 19.74], [0.0, 8.81, 19.31], [1.68, 1.8, 18.85], [1.68, 6.98, 18.07]], "relaxed_positions_A": [[1.68, 6.73, 6.75], [3.36, 2.25, 6.92], [3.36, 8.58, 8.2], [3.36, 4.89, 8.2], [1.68, 2.24, 9.19], [1.68, 8.97, 9.65], [1.68, 4.5, 9.66], [1.68, 6.74, 10.19], [0.0, 0.37, 11.12], [3.36, 4.12, 11.12], [0.0, 6.69, 12.52], [1.68, 2.26, 12.54], [1.68, 8.59, 13.87], [1.68, 4.9, 14.05], [3.36, 2.3, 14.81], [3.36, 0.01, 15.3], [3.36, 4.49, 15.59], [0.0, 6.78, 15.97], [1.68, 0.5, 16.7], [1.68, 4.02, 17.05], [-0.0, 7.68, 31.75], [-0.0, 3.98, 31.26], [1.68, 5.89, 30.59], [1.68, 8.89, 30.05], [3.36, 2.01, 29.76], [-0.0, 7.17, 28.87], [1.68, 4.61, 28.25], [1.68, 0.8, 27.58], [-0.0, 2.82, 27.11], [0.0, 5.88, 26.52], [1.68, 7.9, 25.99], [1.68, 4.08, 25.35], [0.0, 1.58, 24.64], [0.0, 6.73, 23.98], [1.68, 8.77, 23.47], [1.68, 2.84, 22.89], [0.0, 4.88, 22.37], [0.0, 1.04, 21.76], [1.68, 7.48, 21.06], [1.68, 3.76, 20.28], [0.0, 5.74, 19.85], [0.0, 8.76, 19.41], [1.68, 1.71, 18.95], [1.68, 6.94, 18.11]], "largest_force_eV_per_A": 0.025}, "notes_on_the_results": {"warnings": ["TaAs₂ has few states at its Fermi level, which its faces, strain or doping can therefore move, and it's calculated without spin–orbit coupling."]}, "run_times": ["structure search with the learned potential PET-MAD and D3 (44 atoms): 134 s on 16 vCPUs (AMD EPYC).", "r²SCAN+rVV10 relaxation of a slab in our DFT code, 7 runs (20 to 44 atoms): 24 to 141 s each on 16 vCPUs (AMD EPYC).", "r²SCAN+rVV10 single point of a slab in our DFT code, 7 runs (20 to 44 atoms): 43 to 289 s each on 16 vCPUs (AMD EPYC)."]}